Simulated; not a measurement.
{"property": "binding of a point defect to a dislocation", "host": "SiC", "host_structure": "4H", "dislocation": "basal 30° Shockley partial", "burgers_vector": "1/3⟨1-100⟩, 1.78 Å long", "line": "⟨11-20⟩", "glide_plane": "(0001)", "core": "C core", "form": "glide set, with its core atoms paired along the line", "defect": "V in place of Si", "series": ["Substitutes for Si, and its vacancy, at the basal 30° Shockley partial (C core) in 4H-SiC, by defect", "V in place of Si at the dislocations of 4H-SiC, by dislocation"], "definition": "The defect's energy in the perfect crystal less that at its best place found at the core, each over the same cell without it, so that a positive value means attraction. The defect is defined by the atoms added and removed, and may take any shape. The main value has the Fermi level at the middle of each method's own gap, and on each side the charge that HSE06 makes stable there, among those found. The cores' own bands keep their filling.", "cell": "A periodic cell of 896 atoms, 12.3 Å long along the line, has two straight dislocations of opposite sign, joined by a ribbon of single Shockley stacking fault. Each lies 17 Å from the nearest other, and the cell was strained to cancel its mean stress, except along the line. The two cores are chemically unlike. One dislocation takes the defect.", "method": "Plane-wave PAW DFT in our DFT code, at 0 K, with no vibrations or spin–orbit coupling. Every run has a cutoff of 330 eV (the middle of its fade, and below the program's default for many elements) and Gaussian smearing of 0.01 eV. r²SCAN relaxed the structures, at its own lattice. The values in HSE06 and a dielectric-dependent r²SCAN hybrid (15.1% exact exchange, which is 1/ε∞ in r²SCAN) are single points on those. Each supercell's energy follows our DFT code's search for lower electronic states, magnetic ones included. The reference is a perfect supercell of 896 atoms with the same length along the line. Forces are under 0.02 eV/Å, at the k-point (¼, ¼, ¼). Charged cells have Kumagai and Oba's correction, with r²SCAN's static permittivity (a mean of 10.0), and the two cells are aligned by the potential at the atoms farthest from the cores. A charge counts only where our own test finds its carriers bound to the defect, and not spread through the cell or along a core. A carrier that only a hybrid's own relaxation would trap is missed.", "search": "At the core the learned potential PET-OMat made 68 relaxations, from unlike sites and from random leaps. At each charge of the main search another learned potential relaxed 48 starts. DFT relaxed 17 structures: the lowest of those and some sites picked for their strain or bonding, and at other charges its own lowest. The perfect crystal was searched likewise, with 6 in DFT.", "known_errors": "This kind of calculation missed its small check against measurements. In Si, r²SCAN binds neutral O 44% and neutral B 90% more strongly than measured, and neutral Au 53% more weakly, though measurements average over sites. A weaker check of sites, mostly against images of nitride alloys, passed with 9 of 10: in eight cases in GaN, AlN and diamond (four from one experiment) r²SCAN puts the solute on the observed side of the core, as its size alone would, and in GaN it picks the dislocation that gathers more Al, but not the one that gathers more Mg. Binding energies in other hosts, and the charge levels, are unchecked. In 15 repeats, a cell with 1.8 times the atoms changed r²SCAN's binding by 0.025 eV (3%) on average, and by up to 0.08 eV (20%) for a charged dopant in GaAs. In 5, a longer line changed it by 0.016 eV (1%) on average. In 29 random cases, two searches from different seeds, one twice as wide and neither with exchanges of atoms, gave main values within 0.05 eV in 25. For a vacancy and an interstitial in SiC they differed by 0.6 and 0.7 eV (19 and 66%). In 6 cases the energy at some charge differed by over 0.1 eV, so the other charges and the levels are less sure. On 67 bindings in 14 semiconductors, r²SCAN in VASP differed by 0.024 eV (2%) on average, and at most by 0.18 eV (43%), for Cu in InP. That leaves out five in which VASP ended in another spin state, and those in which it gave no value. In 58 tests of r²SCAN, PBEsol and RPBE on small cells, these settings gave forces within 0.5% of those at 600 eV with the default cores.", "charge": {"at_the_core": 0, "in_the_perfect_crystal": 0}, "binding_energy_eV": {"r²SCAN": 0.79, "HSE06": 0.76, "dielectric-dependent r²SCAN hybrid": 0.77}, "by_charge": {"+1": {"r²SCAN at the core": "4 C at 1.87–2.02 Å, 0.0 μB", "r²SCAN in the perfect crystal": "4 C at 1.92–1.93 Å, 0.0 μB", "binding_eV": {"r²SCAN": 0.41, "HSE06": 0.4}}, "0": {"r²SCAN at the core": "4 C at 2.00–2.03 Å, 1.0 μB", "binding_eV": {"r²SCAN": 0.79, "HSE06": 0.76}}, "−1": {"r²SCAN at the core": "4 C at 1.76–2.03 Å, 0.0 μB", "r²SCAN in the perfect crystal": "4 C at 2.02–2.05 Å, 2.0 μB", "binding_eV": {"r²SCAN": 1.13}}, "−2": {"r²SCAN at the core": "4 C at 1.80–2.09 Å, 1.0 μB", "r²SCAN in the perfect crystal": "not calculated"}}, "charge_levels": {"about": "Transitions between the charges that count, in eV above the perfect crystal's valence edge, so with no shallow, hydrogen-like ones. HSE06 has only the charges that r²SCAN makes stable in or near its gap, at the core or in the crystal. The core's are given only within the window in which the clean core stays neutral, as judged by the clean array's bands and by opening a bond to trap two carriers. Here it's narrowed by a deeper trap, which separate runs found by relaxing a guest's charged form without the guest.", "r²SCAN": {"crystal's_gap": 2.61, "in_the_perfect_crystal": {"+1/0": 0.98, "0/−1": 1.76}, "window": [0.44, 1.7], "at_the_core": {"+1/0": 0.61, "0/−1": 1.42}, "binding_eV_with_the_Fermi_level_at_the_window's_ends": [0.41, 1.07]}}, "by_place": {"about": "r²SCAN's binding at each unlike place that it relaxed, with the charge 0 there and in the perfect crystal. The crystal has hexagonal and cubic sites, and the reference is the lower, so a place of the other sort includes their difference.", "columns": ["x from the core's middle (Å)", "y", "the clean site's volume (% over the crystal's)", "nearest atoms", "binding (eV)"], "rows": [[1.5, 0.3, 11.6, "4 C at 2.00–2.03 Å", 0.79], [-1.6, 0.2, 9.1, "4 C at 1.99–2.03 Å", 0.71], [-0.4, 2.7, 4.2, "4 C at 1.92–2.07 Å", 0.53], [-0.4, 2.7, 6.1, "4 C at 1.93–2.06 Å", 0.5], [1.6, 0.3, 1.2, "4 C at 1.89–2.02 Å", 0.21], [-8.5, 7.8, -0.7, "4 C at 1.96–1.99 Å", 0.04, "between the dislocations"], [-4.4, 0.3, -3.1, "4 C at 1.89–2.00 Å", 0.01]]}, "structures_in_r²SCAN": {"about": "Of the main states. Atoms are given in Å from the guest, with z along the line, and at the core y normal to (0001). The crystal's nearest neighbours are 1.89 Å apart. A Löwdin charge depends on its basis, and suits only a comparison of the two places.", "clean_core": {"period_ang": 6.16, "in_6.16_ang_of_line": {"rings_of_3_4_5_or_7_atoms": {"5": 3}, "atoms_without_their_four_usual_neighbours": {"C bonded to 1 C and 3 Si": 2}}, "shortest_and_longest_bonds_ang": {"Si–C": [1.81, 1.98], "C–C": [1.74, 1.74]}, "least_and_greatest_bond_angle_deg": [89, 128]}, "at_the_core": {"ang_from_the_core's_middle": 1.5, "side": "level with its middle", "clean_site's_Voronoi_volume_percent_over_the_crystal's": 11.6, "clean_site's_neighbours": {"C": 4}, "electron's_potential_energy_at_the_clean_site_over_the_far_atoms'_eV": -0.25, "nearest_atoms": "4 C at 2.00–2.03 Å", "ang_off_its_site": 0.05, "host_atoms_that_moved_over_0.3_bonds": 0, "Lowdin_charge_e": 1.14, "moment_added_to_the_cell_muB": 1.0, "guest's_Hirshfeld_moment_muB": 0.92, "atoms": ["V 0.00 0.00 0.00", "C -0.16 1.94 -0.43", "C 1.09 -0.71 1.51", "C 0.96 -0.63 -1.64", "C -1.55 -0.81 1.03", "Si 0.79 2.51 1.13", "Si 0.11 -0.03 2.93", "Si -1.51 -2.59 0.36", "Si 2.77 0.01 1.38", "Si 1.09 -2.51 -1.46", "Si -3.15 -0.01 0.59", "C -1.53 -0.81 2.70", "Si 2.72 0.03 -1.69", "Si -1.99 2.47 -0.68", "Si 0.13 -0.01 -3.24", "Si 1.13 -2.58 1.63", "C -0.12 1.86 2.66", "Si 0.78 2.53 -1.95"]}, "in_the_perfect_crystal": {"nearest_atoms": "4 C at 1.96–1.99 Å", "ang_off_its_site": 0.06, "host_atoms_that_moved_over_0.3_bonds": 0, "Lowdin_charge_e": 1.13, "moment_added_to_the_cell_muB": 1.0, "guest's_Hirshfeld_moment_muB": 0.92, "relaxation_volume_from_the_cell's_pressure_ang3": 3.9, "atoms": ["V 0.00 0.00 0.00", "C 0.94 -0.58 -1.62", "C 0.92 -0.61 1.63", "C -1.87 -0.61 0.02", "C 0.01 1.99 -0.01", "Si 0.89 -2.47 -1.54", "Si -1.80 -2.48 0.01", "Si 0.90 -2.48 1.57", "C 0.00 -3.08 0.01", "Si -2.68 0.06 -1.53", "Si 2.67 0.06 1.55", "Si 0.00 0.06 -3.09", "Si 2.69 0.06 -1.54", "Si -0.01 0.06 3.11", "Si -2.69 0.06 1.56", "Si -0.89 2.57 1.54", "Si -0.90 2.58 -1.54", "Si 1.78 2.58 0.01"]}}, "run_times": ["r²SCAN relaxation of the host alone in the dipole's cell, with a search for lower electronic states, in our DFT code (896 atoms): 552 s on 32 vCPUs (AMD EPYC).", "a search of a defect's sites and shapes, with the learned potential PET-OMat, 2 runs (896 atoms): 375 to 385 s each on 16 vCPUs (AMD EPYC).", "r²SCAN relaxation of the defect in the dipole's cell, with a search for lower electronic states, in our DFT code, 17 runs (896 atoms): 1,361 to 3,380 s each on 32 vCPUs (AMD EPYC, Intel Xeon).", "relaxations with a learned potential, and not DFT, 7 runs (896 atoms): 6 to 14 s each on one shared H100.", "r²SCAN relaxation of the host after the guest has left, in the dipole's cell, with a search for lower electronic states, in our DFT code, 2 runs (896 atoms): 851 to 923 s each on 32 vCPUs (AMD EPYC).", "HSE06 single point of the defect in the dipole's cell, with a search for lower electronic states, in our DFT code, 4 runs (896 atoms): 88 to 194 s each on one H200.", "HSE06 single point of the host alone in the dipole's cell, with a search for lower electronic states, in our DFT code (896 atoms): 57 s on one H200.", "r²SCAN relaxation of carriers that the clean core traps, in the dipole's cell, with a search for lower electronic states, in our DFT code, 2 runs (896 atoms): 652 to 792 s each on 32 vCPUs (AMD EPYC).", "HSE06 single point of carriers that the clean core traps, in the dipole's cell, with a search for lower electronic states, in our DFT code (896 atoms): 57 s on one H200.", "dielectric-dependent r²SCAN hybrid single point of the defect in the dipole's cell, with a search for lower electronic states, in our DFT code (896 atoms): 181 s on one H200.", "dielectric-dependent r²SCAN hybrid single point of the host alone in the dipole's cell, with a search for lower electronic states, in our DFT code (896 atoms): 78 s on one H200.", "r²SCAN relaxation of the host alone in the perfect supercell, with a search for lower electronic states, in our DFT code (896 atoms): 455 s on 32 vCPUs (AMD EPYC).", "r²SCAN relaxation of the defect in the perfect supercell, with a search for lower electronic states, in our DFT code, 6 runs (896 atoms): 897 to 2,443 s each on 32 vCPUs (AMD EPYC, Intel Xeon).", "HSE06 single point of the defect in the perfect supercell, with a search for lower electronic states, in our DFT code, 2 runs (896 atoms): 77 to 284 s each on one H200.", "HSE06 single point of the host alone in the perfect supercell, with a search for lower electronic states, in our DFT code (896 atoms): 61 s on one H200.", "HSE06 single point of the defect in the perfect supercell, with a search for lower electronic states, in our DFT code (896 atoms): 83 s on one H100.", "dielectric-dependent r²SCAN hybrid single point of the defect in the perfect supercell, with a search for lower electronic states, in our DFT code (896 atoms): 246 s on one H200.", "dielectric-dependent r²SCAN hybrid single point of the host alone in the perfect supercell, with a search for lower electronic states, in our DFT code (896 atoms): 88 s on one H100."]}